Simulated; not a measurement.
{"formula": "La4BiSb2As", "space_group": "P2/m", "property": "electric field gradients and quadrupole couplings", "method": {"name": "r²SCAN+rVV10", "program": "dft", "known_error": "In our tests on 74 crystals, 83 quadrupole couplings of various elements lay typically 10% from the measured ones, and within 25% four times in five, though small ones can be far off."}, "notes": ["The gradients are for atoms at rest. Vzz is the tensor's principal value of largest size. A coupling is the size of eQVzz/h, for the isotope's tabulated quadrupole moment Q (Stone, IAEA, INDC(NDS)-0833, 2021, and for Bi arXiv:2503.19488). A site's number counts its element's sites in the structure's order. The gradients are calculated with harder PAW data than usual, which can change the gradients at elements other than Bi by about a tenth.", "Spin–orbit coupling is left out, which can move the gradients at and beside Bi and Sb. In our tests it moved some heavy elements' by next to nothing, and Bi's in Bi₂Se₃ by over half."], "structure": {"cell": {"a": 7.92, "b": 4.569, "c": 7.931, "beta": 109.42}, "sites": [["La", "2m", 0.2415, 0, 0.739], ["La", "2n", 0.2475, 0.5, 0.2579], ["Bi", "1a", 0, 0, 0], ["Sb", "1e", 0.5, 0.5, 0], ["Sb", "1g", 0.5, 0, 0.5], ["As", "1f", 0, 0.5, 0.5]], "relaxed_in": "r²SCAN+rVV10", "starting_structure": "a calculated one from the Alexandria database"}, "values": {"sites": {"La1": {"Vzz_1e21_V_per_m2": -0.48, "asymmetry": 0.65, "isotope": "139La", "quadrupole_coupling_size_MHz": 2.38, "highest_NQR_line_MHz": 0.487}, "La2": {"Vzz_1e21_V_per_m2": 0.5, "asymmetry": 0.08, "isotope": "139La", "quadrupole_coupling_size_MHz": 2.52, "highest_NQR_line_MHz": 0.539}, "Bi": {"Vzz_1e21_V_per_m2": -1.36, "asymmetry": 0.63, "Vzz_axis": "towards a neighbouring La", "isotope": "209Bi", "quadrupole_coupling_size_MHz": 13.9, "highest_NQR_line_MHz": 2.23}, "Sb1": {"Vzz_1e21_V_per_m2": 0.73, "asymmetry": 0.03, "isotope": "121Sb", "quadrupole_coupling_size_MHz": 9.61, "highest_NQR_line_MHz": 2.88}, "Sb2": {"Vzz_1e21_V_per_m2": -0.64, "asymmetry": 0.12, "isotope": "121Sb", "quadrupole_coupling_size_MHz": 8.34, "highest_NQR_line_MHz": 2.5}, "As": {"Vzz_1e21_V_per_m2": -0.46, "asymmetry": 0.21, "isotope": "75As", "quadrupole_coupling_size_MHz": 3.47, "highest_NQR_line_MHz": 1.75}}}, "ground_state": {"method": "r²SCAN+rVV10", "program": "dft", "energy_above_hull_meV_per_atom": 26, "magnetic_order": "none"}, "notes_on_the_results": {"notes": ["By Löwdin's projections, Bi's p orbital along the axis of Vzz holds 1.29 electrons, and the two across it 1.28 each on average. These counts move charge from anions to cations, so they compare only between sites with like neighbours, and to about 0.03 electron. In our tests an imbalance of under 0.2 electron followed the gradient poorly.", "At La1, La2, Sb1, Sb2 and As, a coarser mesh of k-points may change the gradient by up to a quarter, or by 0.04 × 10²¹ V/m² where it is small.", "The remaining notes are on the crystal's structure and ground state.", "Spin–orbit coupling takes the ground state's density of states at the Fermi level from 0.06 to 0.09 per eV per atom."]}, "run_times": {"this_property": ["r²SCAN+rVV10 single point with electric field gradients, 2 runs (8 atoms, 800 eV cutoff): 67 s (686 k-points) and 2.1 min (1,458 k-points) on 16 vCPUs (AMD EPYC).", "r²SCAN+rVV10 single point (8 atoms, 336 k-points): 22 s on 16 vCPUs (AMD EPYC).", "Together these used 58 vCPU-minutes."]}}